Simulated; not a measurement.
{"formula": "Pu5Ir3", "space_group": "I4/mcm", "property": "relaxed structure and formation energy", "method": {"name": "r²SCAN", "program": "dft", "known_error": "On compounds of Pa to Cm in our tests, with or without rVV10, it missed over 50 measured formation enthalpies by 0.07 to 0.08 eV per atom and 147 volumes by 2.2% on average."}, "notes": ["A learned potential took the relaxation's first steps, and DFT finished it. No distortion of lower symmetry was looked for, except any that an order of spins or orbitals brings, so the crystal may be unstable against one.", "The values with spin–orbit coupling rest on a further run, with no atom moved and the spins started along c. All the others leave it out. With Pa to Cm we haven't tested the coupling's effect on the formation energy against measurement, and it can differ much between functionals and between programs.", "The hull is built from a list of measured and predicted phases of these elements, in the same method. Most of those were relaxed by a learned potential and then loosely by DFT, which in a few left the potential's cell as it was.", "In our tests the cohesive energies of 22 transition metals missed by 0.4 eV per atom on average, and a compound carries its elements' errors in proportion.", "In our tests the cohesive energies of Th to Cm missed by up to 1 eV per atom.", "The density takes Pu's mass number as 244.", "The states at the Fermi level are averaged over about 0.1 eV.", "A label such as Pu1 counts that element's sites, in the structure's order.", "The formation energy is relative to distorted δ-Pu (not its usual form, antiferromagnetic in r²SCAN, unlike the real metal) and fcc Ir.", "Our list of phases has no other structure of this formula, so none was compared.", "A partly filled 5f shell has several states in r²SCAN, and a calculation can end in one that is up to 0.1 eV per atom above the lowest, with another gap and another ranking of the magnetic orders. In our tests, r²SCAN's volumes for metals with moments on plutonium ran from 6% too small to 10% too large.", "The moments on plutonium are the spins alone, without the orbital moment, which opposes the spin and is usually as large or larger. The real moments on plutonium, and their order, may be quite different, and in many such metals they vanish. With five 5f electrons plutonium's real moment is about 1 μB at most, and with six it is zero, so a larger spin here doesn't mean a larger real moment.", "Plutonium has no stable isotope, so this crystal is radioactive.", "DFT can miss strong correlation in the 5f bands of plutonium, so the real states at the Fermi level may be quite different.", "r²SCAN can give a metal moments that are too large, or that the real one lacks, and can choose the wrong order."], "structure": {"cell": {"a": 10.912, "c": 6.025}, "sites": [["Pu", "4b", 0, 0.5, 0.25], ["Pu", "16k", 0.0865, 0.2173, 0], ["Ir", "4a", 0, 0, 0.25], ["Ir", "8h", 0.155, 0.655, 0]], "relaxed_in": "r²SCAN", "before_relaxation": {"source": "a measured one from the Crystallography Open Database", "space_group": "I4/mcm", "cell": {"a": 11.012, "c": 5.727}, "sites": [["Pu", "4b", 0, 0.5, 0.25], ["Pu", "16k", 0.0845, 0.2184, 0], ["Ir", "4a", 0, 0, 0.25], ["Ir", "8h", 0.1583, 0.6583, 0]]}}, "values": {"formation_energy_eV_per_atom": -0.643, "energy_above_hull_meV_per_atom": 0, "cohesive_energy_eV_per_atom": 5.34, "band_gap_eV": 0.0, "states_at_fermi_level_per_eV_per_atom": 1.4, "unenhanced_sommerfeld_coefficient_mJ_per_K2_per_mol_of_atoms": 3.31, "density_g_per_cm3": 16.64, "volume_Å3_per_atom": 22.42, "magnetic_order": "antiferromagnetic", "kind_of_order_is_decided_in_this_method": true, "net_moment_μB_per_formula_unit": 0.0, "formation_energy_with_spin_orbit_eV_per_atom": -0.66, "band_gap_with_spin_orbit_eV": 0.0, "states_at_fermi_level_with_spin_orbit_per_eV_per_atom": 1.4, "dimensions_of_bonding": 3, "is_polar": false, "nearest_neighbours_Å": {"Pu–Ir": 2.83}, "neighbours": {"Pu1": "4 Ir at 2.83 Å and 10 Pu (2 at 3.01 and 8 at 3.56 Å)", "Pu2": "6 Ir (4 at 2.90 to 2.98 and 2 at 3.40 Å) and 9 Pu (1 at 3.03 and 8 at 3.56 to 3.63 Å)", "Ir1": "8 Pu at 2.96 Å and 2 Ir at 3.01 Å", "Ir2": "10 Pu (6 at 2.83 to 2.98 and 4 at 3.40 Å)"}, "lowest_mixture_of_other_formulas": [{"formula": "Pu2Ir", "space_group": "Pnma", "share_of_atoms": 0.625, "formation_energy_eV_per_atom": -0.563, "structure_is_from": "Alexandria"}, {"formula": "Pu5Ir4", "space_group": "Pnma", "share_of_atoms": 0.375, "formation_energy_eV_per_atom": -0.669, "structure_is_from": "the Materials Project"}], "energy_above_that_mixture_meV_per_atom": -40}, "measured": ["Measured at an unlisted temperature: a = 11.012 Å and c = 5.727 Å (Cromer, Acta Crystallographica B 33, 1996, 1977; COD 2106782). The relaxed volume is 3.3% larger. In the measured cell, the relaxed fractional coordinates put every atom within 0.06 Å of its measured place. One Ir atom's 2 nearest Ir in the measured crystal lie at a mean of 2.86 Å, and in the relaxed one the same atoms lie at a mean of 3.01 Å. Either the calculation or the measurement may be at fault, since published coordinates are often much less sure than the cell.", "Measured: density 17.18 g/cm³ (W5Si3 type, X-ray density).", "Measured: density 16.64 g/cm³ (W5Si3 type, approximately stoichiometric).", "Measured: volume 21.70 Å³/atom (diffraction).", "Measured: volume 21.39 Å³/atom (diffraction)."], "notes_on_the_results": {"notes": ["The relaxed crystal is itself among the listed phases, one from the Materials Project, and the Materials Project or the COD lists a sample in its space group."]}, "run_times": {"relaxation_and_ground_state": ["r²SCAN single point (16 atoms, 32 k-points, spin-polarised): 89 s on 4 vCPUs (Intel Xeon 6975P-C).", "r²SCAN single point, 65 runs (spin-polarised): from 68 s to 11 min (both of those: 16 atoms, 160 k-points, light settings) on 16 vCPUs, summing to 5.4 h.", "r²SCAN single point, 13 runs (16 atoms, 160 k-points, spin-polarised, light settings): 3.9 to 13 min each on 32 vCPUs (AMD EPYC), summing to 2.1 h.", "r²SCAN relaxation (16 atoms, 160 k-points, spin-polarised, 9 steps): 38 min on 4 vCPUs (Intel Xeon Platinum 8488C).", "r²SCAN relaxation, 2 runs (spin-polarised, 6 steps): 7.0 min (16 atoms, 320 k-points) and 11 min (32 atoms, 72 k-points) on 16 vCPUs (AMD EPYC).", "r²SCAN single point with band energies (32 atoms, 160 k-points, bands at 60 k-points, spin-polarised): 9.6 min on 16 vCPUs (AMD EPYC).", "r²SCAN single point with density of states (32 atoms, 45 k-points, 360-point k-mesh for the density of states, spin-polarised): 5.9 min on 16 vCPUs (AMD EPYC).", "r²SCAN+SOC single point with density of states (32 atoms, 45 k-points, 360-point k-mesh for the density of states): 1.7 h on 16 vCPUs (AMD EPYC).", "Together these used 192 vCPU-hours."]}}